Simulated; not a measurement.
{"formula": "C2H6BF4N5", "space_group": "P-1", "property": "spin–orbit splittings at the band edges", "method": {"name": "r²SCAN with spin–orbit coupling", "program": "dft", "known_error": "In our tests on 11 semiconductors with no atom heavier than tellurium, r²SCAN's split-off energies were typically 5% under the measured ones (in Carrier and Wei, arXiv:cond-mat/0403409), while its gaps are usually too narrow, and its spin splittings have had only one test against measurement (Sakano et al., arXiv:1205.3005)."}, "notes": ["The bands, and so the gap, were made self-consistent with spin–orbit coupling, with no atom moved.", "The crystal has an inversion, which with time reversal keeps every level twofold, so no band's spins are split.", "Coordinates of k are in the reciprocal axes of the conventional cell.", "The remaining notes are on the crystal's structure and ground state.", "In a crystal of molecules, the gap in r²SCAN+rVV10 was typically 35 to 45% narrower than by G₀W₀ in our tests."], "structure": {"cell": {"a": 5.122, "b": 7.388, "c": 8.864, "alpha": 104.73, "beta": 83.32, "gamma": 96.2}, "sites": [["C", "2i", 0.002, 0.3926, 0.1866], ["C", "2i", 0.2149, 0.5651, 0.382], ["H", "2i", 0.0781, 0.3232, 0.7139], ["H", "2i", 0.1894, 0.8014, 0.9737], ["H", "2i", 0.2026, 0.1572, 0.1831], ["H", "2i", 0.2463, 0.8422, 0.4914], ["H", "2i", 0.2943, 0.5777, 0.9334], ["H", "2i", 0.4373, 0.7005, 0.5546], ["B", "2i", 0.383, 0.131, 0.8102], ["N", "2i", 0.0264, 0.5662, 0.2837], ["N", "2i", 0.1546, 0.6621, 0.9288], ["N", "2i", 0.1731, 0.2945, 0.2263], ["N", "2i", 0.2788, 0.7127, 0.4986], ["N", "2i", 0.3086, 0.3995, 0.3501], ["F", "2i", 0.2355, 0.0459, 0.9205], ["F", "2i", 0.2382, 0.1076, 0.68], ["F", "2i", 0.3767, 0.9492, 0.2363], ["F", "2i", 0.4287, 0.3244, 0.8772]], "relaxed_in": "r²SCAN+rVV10", "starting_structure": "a calculated one from the Materials Project"}, "values": {"r²SCAN_gap_without_the_coupling_eV": 4.72, "r²SCAN_gap_with_the_coupling_eV": 4.72, "valence_top_at": "Γ", "conduction_bottom_at": "zone-boundary point k = (0.5, 0, 0.5)", "valence_spin_splitting_meV": 0, "valence_spin_splitting_coefficient_α_eV_Å": 0, "conduction_spin_splitting_meV": 0, "conduction_spin_splitting_coefficient_α_eV_Å": 0}, "ground_state": {"method": "r²SCAN+rVV10", "program": "dft", "energy_above_hull_meV_per_atom": 81, "magnetic_order": "none"}, "notes_on_the_results": {"notes": ["Without the coupling, neither edge is a threefold level that lies clear of the other bands, so no split-off energy is given."]}, "run_times": {"this_property": ["r²SCAN single point, 2 runs (36 atoms): 38 s (120 k-points) and 51 s (36 k-points) on 4 vCPUs.", "r²SCAN single point with band energies (36 atoms, 36 k-points, bands at 130 k-points): 8 s on 16 vCPUs (AMD EPYC).", "r²SCAN single point with band energies (36 atoms, 36 k-points, bands at 44 k-points): 3 s on one H100 GPU.", "r²SCAN+SOC single point with band energies (36 atoms, 36 k-points, with a search for the band edges over many further k-points): 13 s on 16 vCPUs (AMD EPYC).", "Together these used 12 vCPU-minutes and 3 s of an H100."]}}